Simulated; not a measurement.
{"material": "amorphous Si₇₀N₁₃O₉H₈ at 2.172 g/cm³", "nominal_atomic_percent": {"H": 8.0, "N": 13.0, "O": 9.0, "Si": 70.0}, "how_its_cells_were_made": "Learned potentials (NEPs) cooled 6 melts of about 105 atoms (starting temperature 3100 to 3500 K) at 6.9 to 31 K/ps, at the stated density. Of several coolings of each, the amorphous one of lowest energy was annealed by the learned potential PET-MAD. The amorphous ones were 6 from NEP89. VASP, in r²SCAN+rVV10 without spin, then relaxed each glass's atoms at 0 K. Springs hindered gas molecules from forming while it was hot, and O from bonding to C or H. The density is an input. So fast a quench leaves far more dangling bonds than a real film has, and the composition may really crystallise or unmix.", "cell": "Number 5 of 6. One cell's values scatter about the glass's.", "atoms_in_the_cell": {"H": 9, "N": 13, "O": 9, "Si": 72}, "structure": {"method": "A learned potential's quench, last relaxed in r²SCAN+rVV10 by our DFT code.", "cubic_cell_side_angstrom": 12.169, "positions_angstrom": {"H": [[0.16, 4.22, 3.6], [7.41, 6.33, 0.24], [10.32, 4.38, 5.17], [0.6, 7.63, 6.38], [11.43, 5.37, 1.64], [11.89, 10.77, 6.58], [9.16, 11.43, 11.65], [10.62, 6.36, 6.5], [0.04, 6.81, 4.18]], "N": [[4.83, 6.29, 0.76], [2.57, 6.65, 4.93], [1.9, 2.49, 5.22], [0.63, 5.0, 6.01], [4.71, 2.07, 5.63], [3.3, 4.33, 6.67], [0.85, 3.07, 7.95], [5.75, 3.51, 8.17], [3.77, 0.19, 7.35], [2.36, 6.98, 2.0], [6.57, 0.92, 7.85], [8.41, 2.74, 6.97], [5.89, 11.39, 5.84]], "O": [[9.15, 6.83, 9.09], [12.09, 8.01, 1.17], [11.9, 6.75, 9.48], [6.43, 6.61, 9.05], [2.2, 9.42, 0.89], [1.55, 7.43, 11.38], [11.37, 9.72, 11.49], [10.27, 7.29, 11.47], [9.69, 8.93, 1.28]], "Si": [[2.42, 1.45, 1.14], [3.89, 9.45, 0.94], [4.79, 9.08, 3.49], [3.67, 1.99, 9.86], [8.37, 11.49, 2.76], [1.88, 3.83, 0.75], [0.59, 0.77, 2.49], [4.48, 4.46, 3.36], [4.0, 0.91, 2.74], [8.16, 9.38, 1.73], [0.9, 6.57, 5.36], [1.01, 11.18, 5.91], [1.68, 3.7, 6.51], [10.39, 6.41, 10.09], [4.93, 6.42, 9.74], [6.89, 7.85, 3.05], [3.43, 5.62, 1.58], [11.31, 3.56, 8.11], [4.92, 3.58, 6.59], [1.25, 11.85, 9.62], [6.47, 6.18, 1.41], [10.48, 4.05, 10.27], [0.2, 2.95, 11.31], [5.02, 0.44, 8.56], [5.42, 10.46, 9.42], [8.34, 1.9, 5.37], [0.0, 4.17, 2.12], [9.9, 1.86, 7.54], [2.55, 11.17, 7.73], [2.82, 7.72, 3.59], [8.4, 2.69, 10.31], [3.55, 11.17, 3.93], [8.53, 0.62, 11.7], [4.85, 11.06, 11.64], [1.04, 7.73, 9.8], [11.07, 4.95, 6.32], [7.19, 2.51, 8.19], [5.51, 9.64, 5.94], [9.9, 11.19, 4.59], [1.65, 9.79, 4.08], [11.89, 9.94, 9.92], [1.5, 7.93, 0.79], [5.06, 3.91, 9.8], [7.71, 7.6, 8.71], [9.67, 10.6, 8.9], [4.01, 9.35, 7.85], [7.73, 6.62, 4.84], [6.27, 0.68, 0.07], [0.74, 1.24, 4.81], [1.36, 2.07, 9.31], [7.64, 9.63, 9.85], [11.95, 10.9, 3.38], [6.75, 9.27, 11.99], [8.9, 10.33, 6.62], [3.59, 6.06, 6.26], [9.22, 1.33, 1.65], [3.14, 7.24, 8.35], [3.51, 2.52, 4.39], [2.88, 0.29, 11.32], [5.67, 5.45, 5.25], [7.3, 12.15, 6.51], [4.88, 7.68, 11.84], [7.53, 8.36, 6.45], [10.83, 8.49, 0.25], [11.36, 2.16, 1.27], [10.15, 0.69, 9.6], [6.36, 3.03, 11.7], [6.37, 0.66, 2.46], [4.48, 0.29, 5.79], [7.71, 2.5, 3.06], [10.58, 1.15, 5.4], [6.33, 3.94, 1.9]]}}, "density": {"method": "It's an input.", "g_per_cm3": 2.17}, "pressure": {"method": "The static pressure at that density, in r²SCAN+rVV10 by our DFT code.", "known_error": "It was within 1.5 GPa of VASP's in 19 films. It depends on the quench, and isn't a prediction of a deposited film's stress.", "gpa": -3.5}, "thermal_conductivity": {"method": "Calculated by the harmonic theory of Allen and Feldman, in r²SCAN+rVV10 without spin, by our plane-wave PAW DFT code. That relaxed the cell's atoms again at its volume, to 0.003 eV/Å, and found its force constants by perturbation theory, at 500 eV and the k-point (¼, ¼, ¼). They were interpolated to 4×4×4 wavevectors. The long-ranged forces of the Born charges are left out in this cell, where the filled and empty levels at that k-point, which may be a defect's, lie within 0.5 eV, and the levels there are smeared by 0.05 eV. A mode's diffusivity sums its couplings to the others by the heat flux, and we gave that sum's delta function a Gaussian's standard deviation of 1.2 meV, which is four spacings of the lower half of the modes. The modes have Bose–Einstein statistics, and the structure is frozen at every temperature. Anharmonicity, the long free paths of sound waves, any electrons' heat and a film's interfaces are left out.", "known_error": "It failed its check, and can read far too low. For 17 films of silicon nitride, silicon and carbon at room temperature, it gave a median 0.7 of the measured value, and 0.4 to 1.0 for eight in ten. It told them apart no better than one constant does. Hydrogenated silicon came out at a third of the measured value, and a bulk diamond-like carbon at under a tenth. Three carbon films read 0.8 to 1.5 at room temperature, and 0.4 to 0.9 at 100 K.", "cautions": ["Some of these results are doubtful; see the notes after them."], "at_300_k_w_per_m_k": 0.615, "along_x_y_and_z_at_300_k_w_per_m_k": [0.685, 0.558, 0.601], "by_temperature_w_per_m_k": {"100 K": 0.362, "150 K": 0.48, "200 K": 0.548, "250 K": 0.589, "300 K": 0.615, "400 K": 0.644, "500 K": 0.659, "600 K": 0.667}, "notes_on_the_results": {"cautions": ["In this cell, halving or doubling the Gaussian changes the value at 100 K by 14%."]}}, "run_times": ["r²SCAN+rVV10 relaxation, perturbation theory and Allen–Feldman sums in our DFT code (103 atoms): 741 s on 16 vCPUs (AMD EPYC)."]}